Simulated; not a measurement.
{"formula": "BaPb2(CO3)2F2", "space_group": "R-3m", "property": "one free layer's structure and bands, and the energy to peel it off the crystal", "method": {"name": "r²SCAN+rVV10, with HSE06 for the gap that is marked so", "program": "dft", "known_error": "In our tests its exfoliation energies lay within the wide scatter of measurements for three crystals and 35% under the one measurement for a fourth, the gaps of 11 monolayers were on average a fifth narrower than tunnelling spectra give on a substrate (which itself narrows them), and the ionisation energies of three dichalcogenides were within 0.15 eV of the usual values on a substrate, so that with the narrow gaps their affinities came out 0.4 to 0.6 eV too large, while wide-gap BN's ionisation energy was 1.5 eV too small. Those tests were all without HSE06."}, "notes": ["The layer's other figures leave out spin–orbit coupling.", "The layer was relaxed with about 14 Å of vacuum between its images, keeping its symmetry, and wasn't tested for distortions or unstable vibrations. Its cell is converged to about 0.3% by its stress, with any steps made between relaxations in fixed cells.", "The space group and the ground state are the bulk crystal's, as are the sizes of the errors in the later notes, though their warnings about the method hold for the layer too.", "The remaining notes are on the crystal's structure and ground state.", "The gap in r²SCAN+rVV10 is typically 20 to 30% too narrow, by our tests.", "With spin–orbit coupling a gap in r²SCAN+rVV10 is usually too narrow, so it needn't be nearer the real one than the gap without."], "caution": "Some of these results are doubtful; see the notes after them.", "structure": {"free_layer": {"layer_group_in_its_standard_setting": "p-3m1", "cell": {"a": 5.093, "b": 5.093, "gamma": 120.0}, "columns": ["element", "x", "y", "height_Å"], "atoms": [["Ba", 0.0, 0.0, 0.0], ["Pb", 0.3333, 0.6667, -2.773], ["Pb", 0.6667, 0.3333, 2.773], ["C", 0.6667, 0.3333, -2.23], ["C", 0.3333, 0.6667, 2.23], ["O", 0.3755, 0.1877, -2.254], ["O", 0.8123, 0.1877, -2.254], ["O", 0.8123, 0.6246, -2.254], ["O", 0.1877, 0.3755, 2.254], ["O", 0.1877, 0.8123, 2.254], ["O", 0.6246, 0.8123, 2.254], ["F", 0.3333, 0.6667, -0.587], ["F", 0.6667, 0.3333, 0.587]], "relaxed_in": "r²SCAN+rVV10"}, "bulk_crystal": {"cell": {"a": 5.149, "c": 23.158}, "sites": [["Ba", "3a", 0, 0, 0], ["Pb", "6c", 0, 0, 0.2149], ["C", "6c", 0, 0, 0.4299], ["O", "18h", 0.1442, 0.8558, 0.5691], ["F", "6c", 0, 0, 0.3106]], "relaxed_in": "r²SCAN+rVV10", "starting_structure": "a measured one from the Crystallography Open Database"}}, "values": {"exfoliation_energy_meV_per_Å2": 29.9, "exfoliation_energy_meV_per_atom": 53, "layer_band_gap_eV": 4.54, "layer_gap_is_direct": true, "layer_valence_top_at": "Γ", "layer_conduction_bottom_at": "Γ", "layer_band_gap_hse06_eV": 5.13, "layer_band_gap_with_spin_orbit_eV": 4.44, "layer_ionisation_energy_eV": 5.57, "layer_electron_affinity_eV": 1.03, "layer_magnetic_order": "none", "layer_thickness_between_outermost_nuclei_Å": 5.55, "layer_strain_when_freed_percent": -1.1, "layer_spacing_in_the_crystal_Å": 7.72, "shortest_contact_between_layers_Å": 3.2}, "ground_state": {"method": "r²SCAN+rVV10", "program": "dft", "energy_above_hull_meV_per_atom": 0, "magnetic_order": "none"}, "notes_on_the_results": {"notes": ["Where the edges lie is less sure than the gap, since other valleys may come close.", "In HSE06, by the DFT code, at the same positions and without spin–orbit coupling, the layer's gap is 5.13 eV, indirect by 0.17 eV. The crystal's gap in HSE06 is 5.43 eV.", "In the DFT code's r²SCAN+rVV10, the layer's gap is 4.44 eV with spin–orbit coupling and 4.53 eV without.", "The lowest empty level lies so near the vacuum's that it may be a diffuse state, which spreads out from the layer's faces. Its depth, and so the gap and the affinity, can depend much on the functional.", "The shortest contact between the crystal's layers is Pb–O, which may be partly a chemical bond, unlike those in the van der Waals crystals of our tests."]}, "run_times": {"this_property": ["r²SCAN+rVV10 single point, 8 runs (13 atoms): from 8 s (100 k-points) to 13 s (16 k-points, cell with vacuum) on 4 vCPUs (AMD EPYC), summing to 85 s.", "r²SCAN+rVV10 single point (13 atoms, 100 k-points): 7 s on 16 vCPUs (AMD EPYC).", "r²SCAN+rVV10 relaxation in a fixed cell, 3 runs (13 atoms, 25 k-points, cell with vacuum, 5 steps): 12 to 15 s each on 4 vCPUs (AMD EPYC), summing to 40 s.", "r²SCAN+rVV10 single point with band energies, 2 runs (13 atoms, 25 k-points, bands at 33 k-points, cell with vacuum): 9 s each on 16 vCPUs (AMD EPYC).", "r²SCAN+rVV10 single point with band energies, 2 runs (13 atoms, 25 k-points, cell with vacuum): 13 s (bands at 7 k-points) and 14 s (bands at 6 k-points) on 4 vCPUs (AMD EPYC).", "HSE06 single point with band energies, 2 runs (13 atoms): 13 s (32 k-points, bands at 4 k-points) and 18 s (16 k-points, bands at 3 k-points, cell with vacuum) on 16 vCPUs (AMD EPYC).", "r²SCAN+rVV10+SOC single point with band energies (13 atoms, 16 k-points, bands at 9 k-points, cell with vacuum): 11 s on 16 vCPUs (AMD EPYC).", "Together these used 28 vCPU-minutes."]}}